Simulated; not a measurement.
{"series": "Ta adatoms at a close-packed step of metals' bcc (110) faces", "what_changes": "the substrate's metal", "about": "These values are gathered from the members' own records, and the series may have further members that aren't given here. A pair of members is compared in the methods that have both. The methods disagree on it if two put it in opposite orders, each by more than any stated margin, and it's otherwise too close to tell if one is within that margin. Signs are counted likewise. A percentage is null where the mean size is within the margin. Agreement between methods doesn't show that they're right.", "quantities": [{"quantity": "barrier for hopping along the step's foot, in eV", "methods_and_checks": ["Plane-wave PAW in the DFT code. Sites and paths were searched on a learned potential that was corrected to each member's first method, and were converged in every semilocal one, while any hybrid's values are single points. The steps lie only four to six rows apart, and wider terraces weren't tried. That, the slab's thinness and its k-mesh can each move a small value by a large part of itself. A barrier for hopping is the highest saddle on the lowest route that was found from the adatom's lowest site to a copy of it, less that site's energy. Against 5 measured barriers along steps, r²SCAN+rVV10's median error is 35% (0.27 eV), and against 10 measured Ehrlich–Schwoebel barriers it is 0.15 eV (120% of their mean size), with 0.68 eV the worst. PBEsol's are 39% and 136%, and RPBE's 30% and 98%. Always guessing the median measured value would err by 18% and 0.05 eV (44%), so both miss our marks. It was noticed afterwards that one measured descent probably counts from a trap at the step's brink. Counted so, r²SCAN+rVV10's median error falls to 0.10 eV (85%), which still misses. Real steps have kinks, at which descent can be easier."], "members": [{"member": "V(110)", "note": "Its own record lists a doubt, and the adatom is only metastable on the surface.", "PBEsol": 0.257, "RPBE": 0.268}, {"member": "Fe(110)", "RPBE": 0.249, "r²SCAN+rVV10": 0.273}, {"member": "Nb(110)", "note": "Its own record lists a doubt.", "PBEsol": 0.466, "r²SCAN+rVV10": 0.451, "RPBE": 0.448}, {"member": "Mo(110)", "note": "Its own record lists a doubt.", "r²SCAN+rVV10": 0.635, "PBEsol": 0.629, "RPBE": 0.608}, {"member": "W(110)", "note": "Its own record lists a doubt.", "r²SCAN+rVV10": 0.801, "PBEsol": 0.782, "RPBE": 0.752}]}, {"quantity": "Ehrlich–Schwoebel barrier, by a hop, in eV", "methods_and_checks": ["Plane-wave PAW in the DFT code. Sites and paths were searched on a learned potential that was corrected to each member's first method, and were converged in every semilocal one, while any hybrid's values are single points. The steps lie only four to six rows apart, and wider terraces weren't tried. That, the slab's thinness and its k-mesh can each move a small value by a large part of itself. An Ehrlich–Schwoebel barrier is the descent's saddle less that of the terrace's hop. Against 5 measured barriers along steps, r²SCAN+rVV10's median error is 35% (0.27 eV), and against 10 measured Ehrlich–Schwoebel barriers it is 0.15 eV (120% of their mean size), with 0.68 eV the worst. PBEsol's are 39% and 136%, and RPBE's 30% and 98%. Always guessing the median measured value would err by 18% and 0.05 eV (44%), so both miss our marks. It was noticed afterwards that one measured descent probably counts from a trap at the step's brink. Counted so, r²SCAN+rVV10's median error falls to 0.10 eV (85%), which still misses. Real steps have kinks, at which descent can be easier."], "members": [{"member": "V(110)", "note": "Its own record lists a doubt, and the adatom is only metastable on the surface.", "PBEsol": 1.393, "RPBE": 1.5}, {"member": "Fe(110)", "RPBE": 1.574, "r²SCAN+rVV10": 1.975}, {"member": "Nb(110)", "note": "Its own record lists a doubt.", "PBEsol": 1.258, "r²SCAN+rVV10": 1.327, "RPBE": 1.211}, {"member": "Mo(110)", "note": "Its own record lists a doubt.", "r²SCAN+rVV10": 1.646, "PBEsol": 1.545, "RPBE": 1.463}, {"member": "W(110)", "note": "Its own record lists a doubt.", "r²SCAN+rVV10": 1.889, "PBEsol": 1.776, "RPBE": 1.674}], "agreement": {"margin": 0.02, "PBEsol against RPBE": {"on_each_member's_sign": {"agree": 4, "disagree": 0}, "on_each_pair's_order": {"agree": 5, "disagree": 1}, "mean_difference": 0.031, "mean_absolute_difference_as_percent_of_the_mean_size": 5.8, "mean_absolute_difference_in_changes_between_members_as_percent_of_their_mean_size": 46.4}, "r²SCAN+rVV10 against RPBE": {"on_each_member's_sign": {"agree": 4, "disagree": 0}, "on_each_pair's_order": {"agree": 5, "disagree": 1}, "mean_difference": 0.229, "mean_absolute_difference_as_percent_of_the_mean_size": 15.5, "mean_absolute_difference_in_changes_between_members_as_percent_of_their_mean_size": 59.1}}}, {"quantity": "Ehrlich–Schwoebel barrier, by exchange, in eV", "methods_and_checks": ["Plane-wave PAW in the DFT code. Sites and paths were searched on a learned potential that was corrected to each member's first method, and were converged in every semilocal one, while any hybrid's values are single points. The steps lie only four to six rows apart, and wider terraces weren't tried. That, the slab's thinness and its k-mesh can each move a small value by a large part of itself. An Ehrlich–Schwoebel barrier is the descent's saddle less that of the terrace's hop. Against 5 measured barriers along steps, r²SCAN+rVV10's median error is 35% (0.27 eV), and against 10 measured Ehrlich–Schwoebel barriers it is 0.15 eV (120% of their mean size), with 0.68 eV the worst. PBEsol's are 39% and 136%, and RPBE's 30% and 98%. Always guessing the median measured value would err by 18% and 0.05 eV (44%), so both miss our marks. It was noticed afterwards that one measured descent probably counts from a trap at the step's brink. Counted so, r²SCAN+rVV10's median error falls to 0.10 eV (85%), which still misses. Real steps have kinks, at which descent can be easier."], "members": [{"member": "V(110)", "note": "Its own record lists a doubt, and the adatom is only metastable on the surface.", "PBEsol": -0.105, "RPBE": 0.0}, {"member": "Fe(110)", "RPBE": 0.43, "r²SCAN+rVV10": 0.551}, {"member": "Nb(110)", "note": "Its own record lists a doubt.", "PBEsol": -0.33, "r²SCAN+rVV10": -0.301, "RPBE": -0.237}, {"member": "Mo(110)", "note": "Its own record lists a doubt.", "r²SCAN+rVV10": 0.577, "PBEsol": 0.471, "RPBE": 0.548}, {"member": "W(110)", "note": "Its own record lists a doubt.", "r²SCAN+rVV10": 1.153, "PBEsol": 0.99, "RPBE": 1.043}], "agreement": {"margin": 0.02, "PBEsol against RPBE": {"on_each_member's_sign": {"agree": 3, "disagree": 0, "too_close_to_tell": 1}, "on_each_pair's_order": {"agree": 6, "disagree": 0}, "mean_difference": -0.082, "mean_absolute_difference_as_percent_of_the_mean_size": 17.9, "mean_absolute_difference_in_changes_between_members_as_percent_of_their_mean_size": 3.9}, "r²SCAN+rVV10 against RPBE": {"on_each_member's_sign": {"agree": 4, "disagree": 0}, "on_each_pair's_order": {"agree": 6, "disagree": 0}, "mean_difference": 0.049, "mean_absolute_difference_as_percent_of_the_mean_size": 14.3, "mean_absolute_difference_in_changes_between_members_as_percent_of_their_mean_size": 16.1}}}, {"quantity": "energy at the step's foot, from the terrace, in eV", "methods_and_checks": ["Plane-wave PAW in the DFT code. Sites and paths were searched on a learned potential that was corrected to each member's first method, and were converged in every semilocal one, while any hybrid's values are single points. The steps lie only four to six rows apart, and wider terraces weren't tried. That, the slab's thinness and its k-mesh can each move a small value by a large part of itself. It is negative where the step's foot binds the adatom more strongly than the terrace does. It wasn't checked against measurements."], "members": [{"member": "V(110)", "note": "Its own record lists a doubt, and the adatom is only metastable on the surface.", "PBEsol": -1.293, "RPBE": -1.07}, {"member": "Fe(110)", "RPBE": -0.654, "r²SCAN+rVV10": -0.588}, {"member": "Nb(110)", "note": "Its own record lists a doubt.", "PBEsol": -1.449, "r²SCAN+rVV10": -1.358, "RPBE": -1.256}, {"member": "Mo(110)", "note": "Its own record lists a doubt.", "r²SCAN+rVV10": -0.949, "PBEsol": -0.957, "RPBE": -0.791}, {"member": "W(110)", "note": "Its own record lists a doubt.", "r²SCAN+rVV10": -0.836, "PBEsol": -0.836, "RPBE": -0.664}], "agreement": {"margin": 0.02, "PBEsol against RPBE": {"on_each_member's_sign": {"agree": 4, "disagree": 0}, "on_each_pair's_order": {"agree": 6, "disagree": 0}, "mean_difference": -0.188, "mean_absolute_difference_as_percent_of_the_mean_size": 19.9, "mean_absolute_difference_in_changes_between_members_as_percent_of_their_mean_size": 9.3}, "r²SCAN+rVV10 against RPBE": {"on_each_member's_sign": {"agree": 4, "disagree": 0}, "on_each_pair's_order": {"agree": 5, "disagree": 0, "too_close_to_tell": 1}, "mean_difference": -0.0915, "mean_absolute_difference_as_percent_of_the_mean_size": 14.8, "mean_absolute_difference_in_changes_between_members_as_percent_of_their_mean_size": 39.8}}}, {"quantity": "adsorption energy at the step's foot, in eV", "methods_and_checks": ["Plane-wave PAW in the DFT code. Sites and paths were searched on a learned potential that was corrected to each member's first method, and were converged in every semilocal one, while any hybrid's values are single points. The steps lie only four to six rows apart, and wider terraces weren't tried. That, the slab's thinness and its k-mesh can each move a small value by a large part of itself. An adsorption energy is from the clean slab and the free atom, and is negative where the atom binds. Against 26 measured adsorption energies of metal atoms, nearly all on metals, r²SCAN+rVV10's median error is 26% (0.53 eV; always guessing the measured median gives 15%), and it binds too strongly in 21. That misses our mark of 10%."], "members": [{"member": "V(110)", "note": "Its own record lists a doubt, and the adatom is only metastable on the surface.", "PBEsol": -8.456, "r²SCAN+rVV10": -7.485, "RPBE": -7.007}, {"member": "Fe(110)", "RPBE": -7.3, "r²SCAN+rVV10": -7.749}, {"member": "Nb(110)", "note": "Its own record lists a doubt.", "PBEsol": -8.16, "r²SCAN+rVV10": -7.476, "RPBE": -6.765}, {"member": "Mo(110)", "note": "Its own record lists a doubt.", "r²SCAN+rVV10": -7.953, "PBEsol": -8.618, "RPBE": -7.151}, {"member": "W(110)", "note": "Its own record lists a doubt.", "r²SCAN+rVV10": -8.31, "PBEsol": -8.91, "RPBE": -7.455}], "agreement": {"margin": 0.02, "all methods": {"on_each_member's_sign": {"agree": 5, "disagree": 0}, "on_each_pair's_order": {"agree": 8, "disagree": 1, "too_close_to_tell": 1}}, "RPBE against r²SCAN+rVV10": {"on_each_member's_sign": {"agree": 5, "disagree": 0}, "on_each_pair's_order": {"agree": 8, "disagree": 1, "too_close_to_tell": 1}, "mean_difference": 0.659, "mean_absolute_difference_as_percent_of_the_mean_size": 8.5, "mean_absolute_difference_in_changes_between_members_as_percent_of_their_mean_size": 53.2}, "PBEsol against r²SCAN+rVV10": {"on_each_member's_sign": {"agree": 4, "disagree": 0}, "on_each_pair's_order": {"agree": 5, "disagree": 0, "too_close_to_tell": 1}, "mean_difference": -0.73, "mean_absolute_difference_as_percent_of_the_mean_size": 9.4, "mean_absolute_difference_in_changes_between_members_as_percent_of_their_mean_size": 38.1}}}]}